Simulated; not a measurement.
{"formula": "Rb2NpSi3O9", "space_group": "P6_3/m", "property": "Bader charges", "method": {"name": "r²SCAN+U (U = 1 eV on Np), with Bader's analysis of the density", "program": "our DFT code", "known_error": "In our tests on over 100 crystals, our DFT code's and VASP's mean charges of an element differed by 0.01 e in the median, and by about 0.3 e at most, in perchlorates, where our DFT code's match a calculation with all the electrons."}, "notes": ["Sites are numbered by element in the order of the structure's list, and are given only where an element's atoms differ by 0.05 e or more.", "A Bader charge is not an oxidation state: in a salt it's usually smaller, and in an alloy it also counts how the atoms share the space.", "Our own script averages the atoms' charges, and gives any maximum of the density on a bond between two like atoms of a non-metal or metalloid to those atoms.", "The values leave out spin–orbit coupling.", "The remaining notes are on the crystal's structure and ground state.", "The ground state's moments on neptunium are the spins alone, without the orbital moments that spin–orbit coupling brings. The real moments on neptunium, and their order, may be quite different, or they may vanish.", "With spin–orbit coupling a gap in r²SCAN+U is usually too narrow, so it needn't be nearer the real one than the gap without.", "r²SCAN+U can choose the wrong magnetic order, or give one to a crystal that really has none."], "caution": "The crystal's structure or ground state is in some doubt; see the notes after the results.", "values": {"mean_charges_e": {"Rb": 0.89, "Np": 2.69, "Si": 3.32, "O": -1.6}, "charges_of_unlike_sites_e": {"O1": -1.7, "O2": -1.55}, "mean_basin_volumes_Å3": {"Rb": 27.1, "Np": 16.6, "Si": 2.8, "O": 17.6}}, "structure": {"cell": {"a": 7.226, "c": 10.529}, "sites": [["Rb", "4f", "1/3", "2/3", 0.0573], ["Np", "2b", 0, 0, 0], ["Si", "6h", 0.3966, 0.1328, 0.25], ["O", "6h", 0.4921, 0.3931, 0.25], ["O", "12i", 0.0293, 0.7603, 0.6207]], "relaxed_in": "r²SCAN+U (U = 1 eV on Np)", "starting_structure": "a guess, made by putting other elements into another crystal's structure, and relaxing or resizing it with learned potentials"}, "ground_state": {"method": "r²SCAN+U", "program": "our DFT code", "energy_above_hull_meV_per_atom": 0, "magnetic_order": "antiferromagnetic", "kind_of_order_is_decided_in_this_method": false}, "notes_on_the_results": {"notes": ["The remaining notes are on the crystal's structure and ground state.", "The magnetic order is undecided, since the lowest states are too close to rank with confidence.", "The gap depends on the order: in r²SCAN+U and on the same k-points, another state, with a net moment of 3.0 μB per formula unit, has a gap that is 0.22 eV narrower."]}, "run_times": {"this_property": ["Our DFT code, r²SCAN+U single point with Bader charges (30 atoms, 100 k-points, spin-polarised): 42 s on 16 vCPUs (AMD EPYC)."]}}